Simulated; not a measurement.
{"material": "amorphous SiO₂/largely crystalline HfO₂ with an oxide layer of 50% Tl and 50% Y", "family": "dipole layers between amorphous silica and largely crystalline hafnia", "design": {"dopant": "Y", "codopant": "Tl", "share": 50}, "added_cations_1e14_per_cm2": {"Tl": 3.63, "Y": 3.63}, "method": "Learned potentials made this structure. NEP89 quenched the two films, and PET-MAD relaxed them, and then, with every mass set to 25 u, melted the middle of the stack at 5000 K, held it at 3200 K for 4.5 ps, cooled it to 1400 K in 9 ps and then to 100 K, and relaxed it. r²SCAN at 500 eV (PAW, Γ point, dipole correction) then relaxed it for up to 12 steps, towards 0.12 eV/Å. Atoms tagged 0 stayed where the potentials put them, and those tagged 2 moved as one body. The undoped stacks' and crystalline oxides' values were calculated beforehand in the DFT code, with the same PAW files. A threshold shift is the vacuum step of a blank, which is the same stack with a layer of HfO₂, less this stack's.", "check_against_measurements": "This method missed its check: for six elements, differences between mean shifts were 0.32 V off, where 0.25 was allowed and predicting no change gives 0.44. That supports a large change's direction, and not its size. The other quantities are unchecked. No measured shift was compared for Tl. Measured with Y alone, in other stacks: −0.14 V for 0.1 nm of its oxide, and −0.22 V for 0.7 nm (Zheng et al., IEEE Transactions on Electron Devices, 2022).", "limits": "There is no silicon channel, gate metal or fixed charge, and the layer was put at the interface by hand. The potentials have no explicit long-range electrostatics. PET-MAD's energies favour large dipoles more than r²SCAN's do, so it probably exaggerates differences between layers. The slab's free faces can set its gap. The melt's height is fixed by an assumed volume for each oxide, which the added thickness mostly repeats.", "note": "This is one small glass. Its step scatters from glass to glass by 0.6 to 1.2 V, depending on the layer, so only the mean of many is a prediction. A state's shares are as the DFT code divides it among the atoms, and another division would give other shares.", "zero_of_the_shifts": "The blank only adds HfO₂ to HfO₂, which should shift nothing, yet its vacuum step lies 0.26 ± 0.05 V from that of the stack with no layer, for an unknown cause. So the zero of these shifts is unsure by about that much, and those from the blank were mostly more negative than the measured ones.", "threshold_shift_of_all_cells_V": {"mean": -0.823, "standard_error": 0.08, "cells": 124, "mean_from_the_stack_with_no_layer": -0.56}, "r2SCAN": {"vacuum_step_hafnia_less_silica_eV": -0.645, "slab_gap_eV": 3.616, "highest_filled_state_shares": {"O": 0.57, "Si": 0.03, "Hf": 0.01, "Tl": 0.39, "Y": 0.01}, "lowest_empty_state_shares": {"O": 0.37, "Si": 0.05, "Hf": 0.05, "Tl": 0.43, "Y": 0.1}, "threshold_shift_V": -0.362, "largest_force_left_eV_per_angstrom": 0.104, "dopants": {"Tl": {"effective_coordination_number": 2.87, "oxygen_bond_angstrom": 2.586, "share_of_its_oxygens_on_Si": 0.5, "share_of_its_oxygens_on_Hf": 0.5}, "Y": {"effective_coordination_number": 5.65, "oxygen_bond_angstrom": 2.272, "share_of_its_oxygens_on_Si": 0.41, "share_of_its_oxygens_on_Hf": 0.64}}, "Si_O_Si_bridges": 42, "oxygens_on_one_Si": 11, "O_O_bonds": 0}, "structure_from_the_learned_potentials": {"cell_angstrom": [10.5, 10.5, 29.0], "elements": "O Si O Si O O O O O O Si O Si O O O O Si O Si O O O Si O O Si O O O O Si Si Si O O Si O Si O O O O O O O Si Si Si O Si O Si Si O Si O O O O Si O Si Si O O O O O O Si O O Hf O O Hf Hf Hf Hf O Hf O O Hf O Hf Hf Hf Hf O Hf O O O Hf O O Hf Hf O O O O O O O O O O O Hf Hf O O O O O Hf O Hf Hf O Hf Hf O O O Hf O O O O O O O Hf O O O O O O O Tl O Y Tl O Tl O Y O Y O Y Tl O O O", "tags": "0111001110100100101001000110011000001110001100011101000001111011111110112112122221121222211112211221122221221212112122212112111222211211111212111111111111111111", "positions_angstrom": [[3.092, 1.121, 7.571], [9.102, 10.126, 16.745], [5.3, 5.48, 9.903], [8.683, 9.675, 10.191], [2.183, 6.984, 5.78], [3.866, 6.94, 7.82], [2.334, 10.139, 9.393], [9.726, 8.619, 9.427], [1.725, 4.141, 10.835], [9.058, 6.115, 8.489], [3.607, 10.1, 10.355], [5.565, 9.463, 7.413], [1.804, 0.98, 8.536], [0.085, 6.55, 10.628], [3.583, 2.873, 5.757], [0.832, 9.074, 6.418], [1.493, 1.965, 9.748], [8.568, 6.41, 6.979], [4.711, 0.724, 10.146], [7.041, 9.083, 7.974], [3.903, 4.361, 8.054], [10.073, 7.604, 13.175], [1.005, 6.893, 8.091], [4.42, 4.039, 6.54], [9.868, 6.897, 6.089], [8.547, 9.746, 11.777], [5.765, 1.702, 11.017], [9.535, 0.22, 5.41], [8.294, 2.97, 8.039], [0.589, 2.467, 12.326], [3.612, 9.066, 11.489], [8.001, 0.454, 5.943], [0.483, 0.132, 6.145], [3.167, 1.306, 5.966], [6.786, 10.088, 5.205], [8.024, 4.979, 6.356], [2.519, 5.399, 11.43], [6.723, 4.778, 12.197], [8.105, 4.492, 13.098], [7.524, 7.674, 7.22], [7.779, 2.079, 5.764], [0.487, 0.898, 7.592], [7.209, 9.149, 9.573], [9.408, 5.159, 12.384], [7.997, 10.326, 7.472], [5.934, 3.531, 6.746], [3.774, 6.914, 6.176], [8.542, 2.198, 9.467], [0.684, 2.926, 10.786], [10.054, 8.92, 16.299], [7.532, 3.424, 6.688], [3.997, 5.204, 12.153], [3.947, 5.738, 8.927], [5.308, 9.598, 5.816], [4.627, 8.132, 5.464], [0.841, 7.464, 6.567], [4.285, 0.281, 5.398], [6.101, 1.031, 12.407], [7.074, 2.131, 10.157], [9.973, 0.725, 17.595], [10.133, 2.458, 13.658], [4.343, 5.45, 5.712], [10.226, 7.068, 9.174], [5.331, 4.653, 11.332], [4.946, 3.098, 11.13], [1.573, 6.056, 12.561], [9.684, 3.126, 10.19], [2.858, 6.178, 10.037], [9.1, 0.675, 9.644], [1.712, 0.873, 5.333], [10.474, 6.391, 12.246], [8.508, 2.86, 13.158], [3.713, 3.061, 21.788], [4.497, 7.018, 16.671], [2.642, 3.244, 18.101], [8.913, 8.307, 23.743], [9.629, 10.323, 19.668], [10.21, 3.056, 23.371], [2.299, 8.308, 22.27], [4.962, 3.056, 23.373], [6.434, 10.056, 21.981], [4.24, 10.058, 16.429], [5.193, 10.481, 18.468], [8.962, 6.556, 21.785], [6.349, 8.723, 18.722], [8.913, 1.309, 23.743], [10.21, 6.556, 23.371], [10.211, 10.055, 23.372], [7.547, 1.306, 22.267], [1.367, 4.839, 18.467], [2.41, 8.1, 20.187], [3.931, 3.224, 19.668], [5.382, 1.072, 15.89], [8.962, 10.055, 21.786], [3.664, 8.309, 23.746], [6.441, 4.829, 18.316], [3.745, 8.358, 15.276], [3.664, 4.813, 23.747], [2.298, 4.81, 22.271], [3.944, 6.677, 19.77], [9.958, 0.9, 13.976], [0.854, 4.807, 23.793], [3.664, 1.31, 23.745], [8.914, 4.808, 23.744], [1.185, 6.558, 21.982], [8.107, 6.074, 17.883], [8.964, 3.057, 21.785], [6.107, 8.306, 23.791], [0.116, 3.283, 17.921], [6.435, 3.056, 21.982], [10.328, 4.971, 19.804], [4.961, 10.056, 23.372], [1.37, 1.519, 18.194], [7.663, 8.11, 20.148], [6.106, 1.306, 23.794], [5.578, 6.828, 18.476], [1.185, 3.057, 21.984], [1.185, 10.058, 21.983], [7.548, 4.806, 22.267], [8.022, 1.334, 19.934], [2.297, 1.308, 22.271], [9.015, 6.565, 19.609], [1.309, 10.098, 18.974], [7.547, 8.307, 22.268], [3.401, 9.845, 19.618], [2.562, 4.865, 20.164], [4.917, 8.501, 20.142], [3.713, 10.058, 21.787], [4.961, 6.556, 23.371], [6.434, 6.556, 21.98], [3.714, 6.559, 21.787], [7.755, 4.725, 20.118], [8.021, 0.291, 15.76], [0.856, 8.307, 23.795], [5.454, 2.928, 18.414], [2.904, 1.373, 19.957], [9.164, 3.124, 19.588], [5.057, 4.916, 19.886], [10.112, 8.231, 19.303], [0.856, 1.306, 23.795], [3.406, 8.708, 17.848], [6.106, 4.805, 23.793], [2.597, 0.669, 16.822], [7.975, 3.361, 17.784], [3.936, 3.139, 15.525], [5.862, 8.572, 16.714], [7.891, 0.491, 13.471], [1.155, 9.48, 13.585], [0.357, 6.044, 17.233], [8.168, 7.668, 14.609], [2.941, 6.246, 17.925], [1.148, 8.164, 17.731], [8.002, 5.072, 14.596], [9.345, 4.583, 16.354], [5.414, 5.253, 16.516], [6.79, 1.393, 17.568], [4.984, 7.914, 13.064], [10.483, 3.444, 14.855], [0.08, 1.614, 19.953], [8.105, 9.813, 18.112]]}, "structure_after_r2SCAN": {"cell_angstrom": [10.5, 10.5, 29.0], "elements": "O Si O Si O O O O O O Si O Si O O O O Si O Si O O O Si O O Si O O O O Si Si Si O O Si O Si O O O O O O O Si Si Si O Si O Si Si O Si O O O O Si O Si Si O O O O O O Si O O Hf O O Hf Hf Hf Hf O Hf O O Hf O Hf Hf Hf Hf O Hf O O O Hf O O Hf Hf O O O O O O O O O O O Hf Hf O O O O O Hf O Hf Hf O Hf Hf O O O Hf O O O O O O O Hf O O O O O O O Tl O Y Tl O Tl O Y O Y O Y Tl O O O", "tags": "0111001110100100101001000110011000001110001100011101000001111011111110112112122221121222211112211221122221221212112122212112111222211211111212111111111111111111", "positions_angstrom": [[3.092, 1.121, 7.571], [8.722, 9.699, 16.491], [5.303, 5.508, 9.864], [8.719, 9.63, 10.145], [2.183, 6.984, 5.78], [3.866, 6.94, 7.82], [2.264, 10.098, 9.341], [9.76, 8.601, 9.374], [1.64, 4.082, 10.909], [9.058, 6.115, 8.489], [3.53, 10.035, 10.308], [5.565, 9.463, 7.413], [1.804, 0.98, 8.536], [0.075, 6.511, 10.616], [3.583, 2.873, 5.757], [0.832, 9.074, 6.418], [1.518, 1.959, 9.742], [8.568, 6.41, 6.979], [4.652, 0.626, 10.042], [7.041, 9.083, 7.974], [3.903, 4.361, 8.054], [9.992, 7.457, 13.157], [1.005, 6.893, 8.091], [4.42, 4.039, 6.54], [9.868, 6.897, 6.089], [8.613, 9.644, 11.726], [5.693, 1.634, 10.879], [9.535, 0.22, 5.41], [8.294, 2.97, 8.039], [0.545, 2.222, 12.271], [3.497, 9.031, 11.463], [8.001, 0.454, 5.943], [0.483, 0.132, 6.145], [3.167, 1.306, 5.966], [6.786, 10.088, 5.205], [8.024, 4.979, 6.356], [2.5, 5.321, 11.428], [6.747, 4.618, 11.966], [8.078, 4.32, 12.904], [7.524, 7.674, 7.22], [7.779, 2.079, 5.764], [0.487, 0.898, 7.592], [7.228, 9.127, 9.563], [9.426, 5.011, 12.304], [7.997, 10.326, 7.472], [5.934, 3.531, 6.746], [3.774, 6.914, 6.176], [8.529, 2.144, 9.437], [0.648, 2.84, 10.791], [9.698, 8.518, 16.045], [7.532, 3.424, 6.688], [3.995, 5.078, 12.096], [3.947, 5.738, 8.927], [5.308, 9.598, 5.816], [4.627, 8.132, 5.464], [0.841, 7.464, 6.567], [4.285, 0.281, 5.398], [6.001, 0.992, 12.286], [7.032, 2.004, 10.042], [9.551, 0.315, 17.336], [10.046, 2.296, 13.574], [4.343, 5.45, 5.712], [10.235, 7.046, 9.169], [5.31, 4.569, 11.214], [4.889, 3.043, 10.91], [1.572, 6.017, 12.549], [9.661, 3.065, 10.177], [2.826, 6.092, 10.028], [9.126, 0.637, 9.623], [1.712, 0.873, 5.333], [10.458, 6.281, 12.223], [8.467, 2.696, 12.962], [3.271, 2.584, 21.44], [4.068, 6.545, 16.322], [2.239, 2.796, 17.765], [8.472, 7.83, 23.394], [9.237, 9.866, 19.381], [9.768, 2.579, 23.023], [1.857, 7.832, 21.922], [4.52, 2.58, 23.024], [5.992, 9.58, 21.632], [3.845, 9.605, 16.106], [4.786, 10.001, 18.139], [8.521, 6.079, 21.437], [5.939, 8.226, 18.381], [8.471, 0.832, 23.394], [9.768, 6.079, 23.022], [9.77, 9.578, 23.023], [7.106, 0.83, 21.919], [0.949, 4.374, 18.184], [1.985, 7.626, 19.819], [3.515, 2.751, 19.329], [4.996, 0.612, 15.597], [8.52, 9.578, 21.437], [3.223, 7.832, 23.398], [6.005, 4.367, 17.998], [3.375, 7.917, 14.917], [3.222, 4.336, 23.398], [1.856, 4.333, 21.923], [3.52, 6.21, 19.427], [9.804, 0.781, 14.011], [0.413, 4.33, 23.445], [3.222, 0.833, 23.397], [8.472, 4.331, 23.395], [0.743, 6.082, 21.634], [7.648, 5.647, 17.574], [8.522, 2.58, 21.436], [5.665, 7.829, 23.442], [-0.294, 2.832, 17.634], [5.994, 2.579, 21.634], [9.906, 4.472, 19.539], [4.52, 9.579, 23.024], [0.974, 1.065, 17.87], [7.228, 7.595, 19.804], [5.664, 0.829, 23.445], [5.13, 6.355, 18.121], [0.743, 2.58, 21.635], [0.743, 9.582, 21.634], [7.107, 4.33, 21.919], [7.591, 0.869, 19.594], [1.855, 0.831, 21.923], [8.635, 6.102, 19.268], [0.915, 9.65, 18.657], [7.106, 7.83, 21.919], [3.006, 9.38, 19.274], [2.144, 4.39, 19.832], [4.498, 8.021, 19.799], [3.271, 9.581, 21.439], [4.519, 6.079, 23.023], [5.992, 6.079, 21.632], [3.272, 6.082, 21.438], [7.327, 4.26, 19.772], [7.671, -0.124, 15.48], [0.414, 7.83, 23.446], [5.046, 2.45, 18.103], [2.508, 0.905, 19.599], [8.75, 2.651, 19.273], [4.625, 4.451, 19.546], [9.699, 7.806, 19.057], [0.414, 0.829, 23.447], [3.004, 8.241, 17.5], [5.664, 4.328, 23.445], [2.19, 0.206, 16.502], [7.559, 2.914, 17.457], [3.543, 2.656, 15.182], [5.458, 8.1, 16.378], [7.776, 0.352, 13.312], [0.997, 9.376, 13.433], [-0.159, 5.678, 17.14], [7.926, 7.412, 14.356], [2.5, 5.78, 17.58], [0.76, 7.714, 17.484], [7.802, 4.852, 14.388], [8.934, 4.231, 16.166], [4.976, 4.772, 16.182], [6.39, 0.931, 17.289], [4.892, 7.768, 12.91], [10.371, 3.351, 14.71], [-0.318, 1.151, 19.662], [7.699, 9.341, 17.802]]}, "run_times": ["melt and quench of 2 cells with the learned potential PET-MAD, 64 runs (160 atoms): 2,143 to 5,660 s each on 4 vCPUs (AMD EPYC, Intel Xeon).", "r²SCAN relaxation, 124 runs (160 atoms): 97 to 1,588 s each on 16 vCPUs (AMD EPYC, Intel Xeon).", "HSE06 single point, 4 runs (160 atoms): 531 to 1,010 s each on 16 vCPUs (AMD EPYC, Intel Xeon)."]}